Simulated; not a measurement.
{"formula": "Ni6IrCu", "space_group": "P4/mmm", "property": "relaxed structure and formation energy", "method": {"name": "r²SCAN", "program": "dft", "known_error": "On magnetic metals in our tests, it missed measured formation enthalpies by 0.08 eV per atom and volumes by 2% on average. Its competing phases and elements may have used any of our builds. Put on one zero, their energies agreed within 0.13 meV per atom in nine of ten, but about one magnetic run in fifty ended in another state."}, "notes": ["A learned potential took the relaxation's first steps, and DFT finished it. No distortion of lower symmetry was looked for, except any that an order of spins or orbitals brings, so the crystal may be unstable against one.", "The values with spin–orbit coupling rest on a further run, with no atom moved and the spins started along c. All the others leave it out.", "The hull is built from a list of measured and predicted phases of these elements, in the same method. Most of those were relaxed by a learned potential and then loosely by DFT, which in a few left the potential's cell as it was.", "In our tests the cohesive energies of 22 transition metals missed by 0.4 eV per atom on average, and a compound carries its elements' errors in proportion.", "The states at the Fermi level are averaged over about 0.1 eV.", "A label such as Ni1 counts that element's sites, in the structure's order.", "The formation energy is relative to ferromagnetic fcc Ni, fcc Ir and fcc Cu.", "Our list of phases has no other structure of this formula, so none was compared.", "The magnetic orders were compared without spin–orbit coupling, which is strong on Ir, and can change which is lowest.", "r²SCAN can give a metal moments that are too large, or that the real one lacks, and can choose the wrong order."], "structure": {"cell": {"a": 3.564, "c": 7.044}, "sites": [["Ni", "1a", 0, 0, 0], ["Ni", "1b", 0, 0, 0.5], ["Ni", "4i", 0, 0.5, 0.255], ["Ir", "1c", 0.5, 0.5, 0], ["Cu", "1d", 0.5, 0.5, 0.5]], "relaxed_in": "r²SCAN", "before_relaxation": {"source": "a calculated one from the Alexandria database", "space_group": "P4/mmm", "cell": {"a": 3.596, "c": 7.103}, "sites": [["Ni", "1a", 0, 0, 0], ["Ni", "1b", 0, 0, 0.5], ["Ni", "4i", 0, 0.5, 0.2537], ["Ir", "1c", 0.5, 0.5, 0], ["Cu", "1d", 0.5, 0.5, 0.5]]}}, "values": {"formation_energy_eV_per_atom": 0.022, "energy_above_hull_meV_per_atom": 27, "cohesive_energy_eV_per_atom": 4.84, "band_gap_eV": 0.0, "states_at_fermi_level_per_eV_per_atom": 0.82, "unenhanced_sommerfeld_coefficient_mJ_per_K2_per_mol_of_atoms": 1.94, "density_g_per_cm3": 11.28, "volume_Å3_per_atom": 11.19, "magnetic_order": "ferromagnetic", "kind_of_order_is_decided_in_this_method": true, "net_moment_μB_per_formula_unit": 5.09, "formation_energy_with_spin_orbit_eV_per_atom": 0.019, "band_gap_with_spin_orbit_eV": 0.0, "states_at_fermi_level_with_spin_orbit_per_eV_per_atom": 0.84, "dimensions_of_bonding": 3, "is_polar": false, "nearest_neighbours_Å": {"Ni–Cu": 2.48, "Ni–Ni": 2.48, "Ni–Ir": 2.52}, "neighbours": {"Ni1": "4 Ir at 2.52 Å and 8 Ni at 2.53 Å [cuboctahedron]", "Ni2": "8 Ni at 2.48 Å and 4 Cu at 2.52 Å [cuboctahedron]", "Ni3": "8 Ni (2 at 2.48, 4 at 2.52 and 2 at 2.53 Å), 2 Cu at 2.48 Å and 2 Ir at 2.53 Å [cuboctahedron]", "Ir": "12 Ni (4 at 2.52 and 8 at 2.53 Å) [cuboctahedron]", "Cu": "12 Ni (8 at 2.48 and 4 at 2.52 Å) [cuboctahedron]"}, "shortest_distances_of_other_pairs_Å": {"Ir–Cu": 3.52, "Ir–Ir": 3.56, "Cu–Cu": 3.56}, "lowest_mixture_of_other_formulas": [{"formula": "Ni", "share_of_atoms": 0.625}, {"formula": "NiIr", "space_group": "I4_1/amd", "share_of_atoms": 0.25, "formation_energy_eV_per_atom": -0.021, "structure_is_from": "Alexandria"}, {"formula": "Cu", "share_of_atoms": 0.125}], "energy_above_that_mixture_meV_per_atom": 27}, "run_times": {"relaxation_and_ground_state": ["The learned potential PET-OMat, first guess at the structure, which DFT may not use (8 atoms): 8 s on 4 vCPUs (AMD EPYC).", "r²SCAN single point, 13 runs (8 atoms): from 12 s (100 k-points, spin-polarised) to 40 s (968 k-points, spin-polarised) on 4 vCPUs (Intel Xeon), summing to 4.6 min.", "r²SCAN relaxation (8 atoms, 432 k-points, spin-polarised, 5 steps): 5 s on 16 vCPUs (AMD EPYC).", "r²SCAN relaxation (8 atoms, 432 k-points, 6 steps): 19 s on 4 vCPUs (Intel Xeon).", "r²SCAN single point with band energies (8 atoms, 968 k-points, bands at 234 k-points, spin-polarised): 19 s on 16 vCPUs (AMD EPYC).", "r²SCAN single point with density of states (8 atoms, 216 k-points, 1,728-point k-mesh for the density of states, spin-polarised): 9 s on 16 vCPUs (Intel Xeon).", "r²SCAN+SOC single point with density of states (8 atoms, 216 k-points, 1,728-point k-mesh for the density of states): 19 s on 16 vCPUs (AMD EPYC).", "Together these used 34 vCPU-minutes."]}}